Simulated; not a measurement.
{"formula": "LiTiSi2O6", "space_group": "C2/c", "property": "refractive index and optical absorption", "method": {"name": "r²SCAN+U by independent particles, moved to HSE06's gap, without excitons, local fields, phonons or spin–orbit coupling", "program": "dft", "known_error": "We have no test on magnets, and in our tests on 54 other crystals with direct gaps over 1.2 eV, it missed the refractive index measured below the gap by 3% on average."}, "notes": ["In a magnet one shift for all transitions is crude, and those within an ion's own shell, which colour many such crystals, are missing.", "The onsets share the error of HSE06's gap. In our tests on seven magnetic oxides of Ti or V, HSE06's gap was 0.9 to 2.2 eV wider than the measured one.", "The remaining notes are on the crystal's structure and ground state.", "The measured crystal that matches it was made under high pressure, and may be only metastable at normal pressure.", "r²SCAN+U can choose the wrong magnetic order, or give one to a crystal that really has none.", "A U can give moments to a compound with one d electron that really has none, as it does the metal SrVO₃, and VO₂, whose ions really pair."], "caution": "The crystal's structure or ground state is in some doubt; see the notes after the results.", "values": {"refractive_index_at_long_wavelengths": 1.73, "electronic_permittivity": 2.98, "refractive_index_at_589_nm": 1.76, "refractive_index_at_589_nm_by_polarisation": {"at 48° from a": 1.74, "along b": 1.76, "at 28° from c": 1.77}, "birefringence_at_long_wavelengths": 0.026, "birefringence_at_589_nm": 0.034, "abbe_number": 26, "onset_of_direct_absorption_at_1_per_μm_eV": 2.94, "onset_above_band_gap_eV": 0.03, "onset_of_direct_absorption_at_10_per_μm_eV": 6.29, "direct_absorption_at_589_nm_per_μm": 0, "efficiency_of_an_ideal_solar_cell_0.5_μm_thick_by_direct_absorption_percent": 4.3}, "structure": {"cell": {"a": 9.617, "b": 8.879, "c": 5.335, "beta": 109.93}, "sites": [["Li", "4e", 0, 0.2503, 0.25], ["Ti", "4e", 0, 0.5987, 0.25], ["Si", "8f", 0.1992, 0.088, 0.7266], ["O", "8f", 0.1193, 0.4159, 0.1586], ["O", "8f", 0.1255, 0.2513, 0.6558], ["O", "8f", 0.1433, -0.0079, 0.4498]], "relaxed_in": "r²SCAN+U (U = 1.4 eV on Ti)", "starting_structure": "a measured one from the Crystallography Open Database"}, "ground_state": {"method": "r²SCAN+U", "program": "dft", "energy_above_hull_meV_per_atom": 0, "magnetic_order": "ferromagnetic", "kind_of_order_is_decided_in_this_method": false}, "notes_on_the_results": {"notes": ["Every transition is moved up by 1.09 eV, which makes the least direct gap 2.94 eV, as in HSE06. The band gap in HSE06 is 2.91 eV, and without phonons nothing is absorbed between the two.", "The transition across r²SCAN+U's least direct gap, at Γ, is weak: its Kane energy 2|p|²/m is 0.07 eV, as a mean over polarisations. No transition at that point up to 3.0 eV higher has a mean Kane energy of 1 eV.", "Some polarisation reaches 1 per μm at 2.94 eV, and at 3.07 eV all of them do, a spread of 0.13 eV. The first polarisation lies nearly perpendicular to the ab plane and the last along b, 90° apart.", "Up to 10 eV, the mean ε₂, smoothed, has peaks of 0.35 at 3.2 eV, 1.6 at 7.0 eV and 2.7 at 9.4 eV.", "Sunlight (AM1.5G) offers 2.4 mA/cm² above the band gap of 2.91 eV, of which a film 500 nm thick on a mirror, with no reflection at its front, absorbs 1.8. With only the radiative loss of a perfect absorber with that gap, a film's efficiency would be 4.3%.", "The remaining notes are on the crystal's structure and ground state.", "The magnetic order is undecided, since the lowest states are too close to rank with confidence."]}, "run_times": {"this_property": ["HSE06 single point with band energies (20 atoms, 36 k-points, bands at 5 k-points, spin-polarised): 42 s on 16 vCPUs (AMD EPYC).", "r²SCAN+U single point with independent-particle optics, 2 runs (20 atoms, 240 k-points, spin-polarised): 36 s (1 k-point for the optics, 37 empty bands) and 9.9 min (61 empty bands) on 16 vCPUs (AMD EPYC).", "Together these used 3.0 vCPU-hours."]}}